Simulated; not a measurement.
{"formula": "HfVP", "space_group": "Pnma", "property": "optical response and colour of a metal", "method": {"name": "r²SCAN", "program": "dft", "known_error": "In our tests on 21 metals, its reflectance near 633 nm missed the measured one by 4 percentage points in the median, but by 19 to 28 in copper, TiN and AuAl₂, and in an earlier test by 38 in VN."}, "notes": ["The spectrum is that of independent particles, without local fields or spin–orbit coupling. The free electrons' damping isn't calculated, but taken as 0.1 eV. The transitions between bands are smeared by 0.1 eV, and their lifetimes, which would smooth peaks and dips, are left out.", "A reflectance is a flat surface's at normal incidence, and the colour is that of its mirror reflection in daylight. They and ε are means over polarisations. The film is free-standing and has that mean ε, and the sunlight is AM1.5G. The sphere is far smaller than the wavelength, and a value for a range is a mean over photon energy.", "The lowest plasmon is taken as the first energy at which ε₁ rises through zero with an ε₂ under 2, or under 5 if that zero is sharp. The strongest peak of energy loss can lie far higher. Over 8 eV ε₁ often grazes zero, so the plasmon can be many eV wide, and another zero could have counted. Its energy hasn't been tested against measurement."], "structure": {"cell": {"a": 6.556, "b": 3.468, "c": 7.838}, "sites": [["Hf", "4c", 0.0411, 0.25, 0.1684], ["V", "4c", 0.13, 0.25, 0.5577], ["P", "4c", 0.2601, 0.25, 0.8619]], "relaxed_in": "r²SCAN", "starting_structure": "a calculated one from the Materials Project"}, "values": {"unscreened_plasma_energy_of_free_electrons_eV": 2.85, "least_unscreened_plasma_energy_over_polarisations_eV": 2.66, "polarisation_of_plasmon_and_onset": "none, as they are those of the mean ε", "lowest_plasmon_eV": 21.03, "interband_onset_eV": null, "reflectance_percent": {"450 nm": 49, "550 nm": 52, "633 nm": 52, "650 nm": 52}, "permittivity_at_633_nm": {"ε1": 3.0, "ε2": 20}, "interband_ε2": {"0.5 eV": 72, "0.75 eV": 48, "1 eV": 37, "1.25 eV": 31, "1.5 eV": 25, "2 eV": 20, "3 eV": 16, "5 eV": 9.9}, "colour_CIELAB": {"L*": 77, "a*": -1, "b*": 3, "C*": 3}, "sunlight_absorbed_by_an_opaque_piece_percent": 44, "daylight_through_a_10_nm_film_percent": 23, "width_of_hyperbolic_range_eV": 0.0, "absorption_of_a_small_sphere_in_water_um2_per_um3": {"400 to 700 nm": 13, "700 to 1350 nm": 5.0}, "mean_interband_ε2_from_800_to_2500_nm": 40}, "ground_state": {"method": "r²SCAN", "program": "dft", "energy_above_hull_meV_per_atom": 0, "magnetic_order": "none"}, "notes_on_the_results": {"notes": ["The free electrons' plasma energy is 2.85 eV (2.9 along a, 2.7 along b and 2.9 along c). The mean ε₁ first rises through zero at 0.95 eV, but with an ε₂ of 39 that is too damped to count as a plasmon. The lowest zero that is sharp, or has little loss, is the plasmon at 21.03 eV.", "Up to 8 eV, the mean ε₂ of the transitions between bands has a local peak of 11 at 5.4 eV. It is already over 1 at 0.3 eV, the lowest energy that is looked at, so no onset is given. A clear window, in which it stays under 1 just above the plasmon, is looked for only where the plasmon lies under 5 eV.", "Between 0.5 and 5 eV, a small sphere of it in water absorbs with its most prominent peak at 3.92 eV, where its cross-section for each volume is 41 μm² per μm³ and ε is −0.59 + 8.2i for the polarisation that absorbs most. The sphere's plasmon needs ε₁ near −3.5 and a small ε₂.", "From 5.37 eV to 7.12 eV, ε₁ is negative for one polarisation and positive for another, and that is the widest of several such stretches. But to count as hyperbolic it has to be larger in size than ε₂ in both, and no such range is 0.05 eV wide. Within that stretch it comes nearest at 6.85 eV, where ε is −0.46 + 9.0i along a, −1.1 + 9.4i along b and 1.2 + 11i along c."]}, "run_times": {"this_property": ["r²SCAN single point with independent-particle optics (12 atoms, 360 k-points, 95 empty bands): 64 min on 4 vCPUs (AMD EPYC)."]}}